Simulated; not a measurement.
{"formula": "Na3Mn2UTe6", "space_group": "C2/m", "property": "relaxed structure and formation energy", "method": {"name": "r²SCAN+rVV10", "program": "dft", "known_error": "On compounds of Pa to Cm in our tests, with or without rVV10, it missed over 50 measured formation enthalpies by 0.07 to 0.08 eV per atom and 147 volumes by 2.2% on average. Its competing phases and elements may have used any of our builds. Put on one zero, their energies agreed within 0.13 meV per atom in nine of ten, but about one magnetic run in fifty ended in another state."}, "notes": ["A learned potential took the relaxation's first steps, and DFT finished it. No distortion of lower symmetry was looked for, except any that an order of spins or orbitals brings, so the crystal may be unstable against one.", "The values with spin–orbit coupling rest on a further run, with no atom moved and the spins started along c. All the others leave it out. With Pa to Cm we haven't tested the coupling's effect on the formation energy against measurement, and it can differ much between functionals and between programs.", "The hull is built from a list of measured and predicted phases of these elements, in the same method. Most of those were relaxed by a learned potential and then loosely by DFT, which in a few left the potential's cell as it was.", "In our tests the cohesive energies of 22 transition metals missed by 0.4 eV per atom on average, and a compound carries its elements' errors in proportion.", "In our tests the cohesive energies of Th to Cm missed by up to 1 eV per atom.", "A label such as Na1 counts that element's sites, in the structure's order.", "The formation energy is relative to bcc Na, antiferromagnetic δ-Mn (lower in r²SCAN+rVV10 than its usual form), α-U and trigonal Te.", "Our list of phases has no other structure of this formula, so none was compared.", "A partly filled 5f shell has several states in r²SCAN, and a calculation can end in one that is up to 0.1 eV per atom above the lowest, with another gap and another ranking of the magnetic orders. In our tests, r²SCAN's volumes for metals with moments on uranium ran from 4% too small to 7% too large.", "The moments on uranium are the spins alone, without the orbital moment, which opposes the spin and is usually as large or larger. The real moments on uranium, and their order, may be quite different, and in many such metals they vanish.", "Uranium has no stable isotope, so this crystal is radioactive.", "r²SCAN+rVV10 can give a metal moments that are too large, or that the real one lacks, and can choose the wrong order."], "caution": "Some of these results are doubtful; see the notes after them.", "structure": {"cell": {"a": 7.333, "b": 12.674, "c": 7.796, "beta": 108.26}, "sites": [["Na", "2a", 0, 0, 0], ["Na", "4g", 0, 0.3378, 0], ["Mn", "4h", 0, 0.1677, 0.5], ["U", "2d", 0, 0.5, 0.5], ["Te", "4i", 0.2312, 0, 0.7217], ["Te", "8j", 0.2455, 0.3289, 0.7248]], "relaxed_in": "r²SCAN+rVV10", "before_relaxation": {"source": "a calculated one from the Alexandria database", "space_group": "C2/m", "cell": {"a": 7.354, "b": 12.69, "c": 7.945, "beta": 107.95}, "sites": [["Na", "2a", 0, 0, 0], ["Na", "4g", 0, 0.3381, 0], ["Mn", "4h", 0, 0.1679, 0.5], ["U", "2d", 0, 0.5, 0.5], ["Te", "4i", 0.2294, 0, 0.7167], ["Te", "8j", 0.2435, 0.329, 0.7201]]}}, "values": {"formation_energy_eV_per_atom": -0.88, "energy_above_hull_meV_per_atom": 21, "cohesive_energy_eV_per_atom": 3.49, "band_gap_eV": 0.0, "states_at_fermi_level_per_eV_per_atom": 0.11, "unenhanced_sommerfeld_coefficient_mJ_per_K2_per_mol_of_atoms": 0.26, "density_g_per_cm3": 5.71, "volume_Å3_per_atom": 28.67, "magnetic_order": "ferromagnetic", "kind_of_order_is_decided_in_this_method": false, "net_moment_μB_per_formula_unit": 11.0, "formation_energy_with_spin_orbit_eV_per_atom": -0.885, "band_gap_with_spin_orbit_eV": 0.0, "states_at_fermi_level_with_spin_orbit_per_eV_per_atom": 0.07, "dimensions_of_bonding": 3, "is_polar": false, "nearest_neighbours_Å": {"Mn–Te": 2.92, "U–Te": 3.0, "Na–Te": 3.14}, "neighbours": {"Na1": "6 Te (2 at 3.14 and 4 at 3.21 Å) [NaTe₆ octahedron, angles 82 to 98°]", "Na2": "6 Te (2 at 3.17, 2 at 3.18 and 2 at 3.21 Å) [NaTe₆ octahedron, angles 82 to 100°]", "Mn": "6 Te (4 at 2.92 and 2 at 2.93 Å) [MnTe₆ octahedron]", "U": "6 Te (2 at 3.00 and 4 at 3.01 Å) [UTe₆ octahedron]", "Te1": "2 Mn at 2.92 Å, 1 U at 3.00 Å and 3 Na (1 at 3.14 and 2 at 3.18 Å)", "Te2": "2 Mn at 2.92 and 2.93 Å, 1 U at 3.01 Å and 3 Na (1 at 3.17 and 2 at 3.21 Å)"}, "lowest_mixture_of_other_formulas": [{"formula": "Na2UTe3", "space_group": "C2/m", "share_of_atoms": 0.5, "formation_energy_eV_per_atom": -1.124, "structure_is_by_analogy": true}, {"formula": "Na2MnTe2", "space_group": "Ibam", "share_of_atoms": 0.208, "formation_energy_eV_per_atom": -0.93, "structure_is_by_analogy": true}, {"formula": "MnTe", "space_group": "P4/nmm", "share_of_atoms": 0.167, "formation_energy_eV_per_atom": -0.568, "structure_is_from": "our own calculations"}, {"formula": "MnTe2", "space_group": "P-3m1", "share_of_atoms": 0.125, "formation_energy_eV_per_atom": -0.41, "structure_is_by_analogy": true}], "energy_above_that_mixture_meV_per_atom": 21}, "notes_on_the_results": {"notes": ["The states at the Fermi level are averaged over about 0.1 eV. Its bands overlap so little that this average may be what gives it most of them, so they and the Sommerfeld coefficient are only rough.", "Through its 6 Te, each Na shares edges with 6 Na, 4 Mn and 2 U, and corners with 4 Mn and 2 U. Through its 6 Te, Mn shares edges with 6 Na, 3 Mn and 3 U, and corners with 6 Na. Through its 6 Te, U shares edges with 6 Na and 6 Mn, and corners with 6 Na.", "The MnTe in the mixture lies 12 meV per atom below its usual form, which is in space group P6_3/mmc (COD 1537607).", "The MnTe₂ in the mixture lies 5 meV per atom below a measured form, which is in space group Pa-3 (COD 1011352).", "The magnetic order is undecided, since the lowest states are too close to rank with confidence.", "It has no gap, as the valence and conduction bands overlap, by at least 0.06 eV. DFT can miss strong correlation in the 5f bands of uranium, so the real states at the Fermi level may be quite different.", "With spin–orbit coupling any gap is at most 0.05 eV.", "Its bands, in r²SCAN+rVV10, touch or overlap only slightly, and that functional can close a real gap."]}, "run_times": {"relaxation_and_ground_state": ["The learned potential PET-OMat, first guess at the structure, which DFT may not use (12 atoms): 6 s on 4 vCPUs (AMD EPYC).", "r²SCAN+rVV10 single point (12 atoms, 30 k-points, spin-polarised): 54 s on 4 vCPUs (Intel Xeon).", "r²SCAN+rVV10 single point, 22 runs (spin-polarised): from 10 s (24 atoms, 50 k-points, light settings) to 97 s (48 atoms, 72 k-points) on 16 vCPUs, summing to 13 min.", "r²SCAN+rVV10 relaxation (12 atoms, 5×5×5 k-mesh, spin-polarised, 6 steps): 6.8 min on 16 vCPUs (Intel Xeon).", "r²SCAN+rVV10 single point with band energies, 3 runs (12 atoms, 288 k-points, spin-polarised): from 27 s (bands at 215 k-points) to 70 s (bands at 23 k-points) on 16 vCPUs, summing to 2.3 min.", "r²SCAN+rVV10 single point with density of states (12 atoms, 63 k-points, 504-point k-mesh for the density of states, spin-polarised): 51 s on 16 vCPUs (Intel Xeon).", "r²SCAN+rVV10+SOC single point with density of states (12 atoms, 63 k-points, 504-point k-mesh for the density of states): 12 min on 16 vCPUs (Intel Xeon).", "r²SCAN+rVV10+SOC single point with band energies (12 atoms, 63 k-points, bands at 18 k-points): 55 s on 16 vCPUs (Intel Xeon).", "Together these used 9.7 vCPU-hours."]}}